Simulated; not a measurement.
{"fragment": "Cp", "formula": "C5H5", "covered_by": "Co(Cp)*, 3 in the cell, or 2.0 a nm²", "abbreviations": {"Cp": "cyclopentadienyl, C5H5"}, "face": "CoSi₂(111)", "about": "Part of a network of reactions for the thermal atomic layer deposition of CoSi2 on itself. The slab was cut from the crystal at rev-vdW-DF2's lattice (a = 5.349 Å), and is 10.7 Å thick, with its lowest 50% of atoms held and Si outermost. In rev-vdW-DF2 it had the lowest surface energy of 18 endings of 9 low-index faces that aren't polar, each in its smallest cell, at chemical potentials midway between those of the film's equilibria with its two neighbouring solids. In rev-vdW-DF2's tests of this slab with Cl, CO and an adatom, a finer k-mesh than the energies' moved an energy of adsorption by up to 0.02 eV (1.6%), a wider cell (where the site was the same) by 0.01 eV (1.2%), and more held layers by 0.09 eV (7.5%), where the percentages are of those energies' mean size.", "method": "Plane-wave PAW DFT in our DFT code. rev-vdW-DF2 made the structures and vibrations, from starts that learned potentials proposed, and r²SCAN+rVV10, optB88-vdW and RPBE are single points on those structures. optB88-vdW is close kin to rev-vdW-DF2, so their agreement shows little. RPBE has no dispersion, so it binds large fragments too weakly, to the slab and to each other. A star marks what is adsorbed. Energies are electronic, with no zero-point energy unless they say so. PET-MAD ran with D3 dispersion. The slab is Co48Si96, with its lowest 72 atoms held, in a cell of 1.49 nm² by 27.5 Å, with a dipole correction. Its k-mesh is 2×2 shifted for structures and 3×3 shifted for energies, which are extrapolated from a Gaussian smearing of 0.2 eV. Each energy had a search for lower electronic states. rev-vdW-DF2's also tested for a magnet, and the other methods have spin only where it found one. In a bond or a structure the slab's atoms are marked (s) and the layer's (l), and z is from the slab's highest atom under the layer alone. Atoms count as bonded within 1.22 times the sum of their covalent radii plus 0.1 Å, and hollows of different stacking aren't told apart. Wavenumbers are with the slab held still, so by the reduced mass the stretch of a bond to one of its atoms is too low, by up to about half where that atom is much the lighter. The layer is held still too, so the stretch of a heavy atom's bond to one of its light atoms can be several times too low. The layer's copies are spectators, and whatever the equation names is added to them. Every structure has that same count, which stay whole on the slab but are arranged anew, and its energy is taken against the layer alone, as its own search arranged it, which needn't be the lowest way. What is added can squeeze the spectators into the rest of a small cell, which can cost more than on a wide face at this coverage. Only a metal atom that is added, bare or in a complex, may bond to spectators, and not if one of its ligands is their like. Any other bond to one counts as another species, and so as another step. Whether such a layer would form, or last at a process's temperature, isn't tested here.", "the_layer_alone_in_rev-vdW-DF2": {"copies_by_their_bonds": {"Co to 3 Co and 4 Si": 3}}, "known_errors": ["Against 9 binding energies of H, O and small molecules on Ru, Rh and Ir, derived from measurements, the mean absolute error was 0.33 eV (29% of the mean size) in rev-vdW-DF2, 0.49 (43%) in r²SCAN+rVV10, 0.33 (29%) in optB88-vdW and 0.29 (25%) in RPBE. In rev-vdW-DF2, all of them were too strong. RPBE's error is mostly that of NH₃ and two alkanes, which it binds too weakly or not at all. In rev-vdW-DF2, 7 differences between them of over 0.2 eV (0.61 on average) were 25% off, and 100% had the right sign. So rev-vdW-DF2 missed our pass mark (0.2 eV and 25%, with differences under 50% off and 85% right in sign). Trends between faces are barely tested. No measured case had a halogen, a precursor or a large ligand, or was on Mo or a compound.", "That check is of clean faces. Among spectators only two values were checked, water's binding among O on Ru and CO's barrier to burning among O on Rh (with 0.44 of a layer, against the measured 0.5), and the mean absolute error was 0.18 eV (20% of the mean size) in rev-vdW-DF2, 0.33 (37%) in r²SCAN+rVV10, 0.18 (21%) in optB88-vdW and 0.27 (30%) in RPBE. These are too few for a pass.", "A lower arrangement may exist. A fragment that is no step's reactant has seldom had such a start.", "Of 161 random states and tops on covered faces, a search twice as long from another seed found one lower by over 0.1 eV for 29 (18%), by 1.12 eV at most, and only a higher one for 25. It found one for 1 of the 2 that had none.", "In 14 random cases with no spin in the narrower cells, VASP's r²SCAN+rVV10 gave the saddles' heights over their two ends within 0.008 eV of this program's on average (1.0% of their mean size), and 0.04 eV at worst."], "search": "The learned potential PET-MAD relaxed 56 starts, and then 32 changes to the lowest. Some were set aside, as it bonded to a spectator (2 starts); it broke up (1 start). Another learned potential relaxed the lowest again. DFT relaxed 4 of the proposed structures.", "reaction": "5 CH4(g) → (Cp)* + 7.5 H2(g)", "its_energy_eV": {"covered": {"rev-vdW-DF2": 5.76, "r²SCAN+rVV10": 6.55, "optB88-vdW": 5.57, "RPBE": 7.42, "range": "1.85 eV, 29% of their mean size (0.98 eV without RPBE)", "signs": "agree"}, "clean": {"rev-vdW-DF2": 5.4, "r²SCAN+rVV10": 5.9, "optB88-vdW": 5.47, "RPBE": 6.96}}, "rise_from_the_clean_face_eV": {"rev-vdW-DF2": 0.36, "r²SCAN+rVV10": 0.66, "optB88-vdW": 0.1, "RPBE": 0.46, "range": "0.56 eV, 142% of their mean size (0.56 eV without RPBE)", "signs": "agree"}, "in_rev-vdW-DF2": {"bonded": "C to 1 Si", "bonded_on_the_clean_face": "C to 1 Si; C to 1 Co and 1 Si (×2)", "bonds_to_the_slab_Å": {"C5–Si(s)": [2.0]}, "own_bonds_Å": {"C1–C3": 1.37, "C3–C5": 1.48, "C5–C7": 1.48, "C1–C9": 1.45, "C7–C9": 1.36}, "bader_charge_e": -0.65, "bader_charges_e": {"C1": -0.05, "C3": -0.07, "C5": -0.51, "C7": -0.05, "C9": -0.05}, "work_function_eV": {"the_layer_alone": 3.47, "with_it": 3.77}, "to_the_nearest_spectators_Å": ["H4–H(l) 2.11", "H6–H(l) 2.13", "H6–H(l) 2.79"], "structure_Å": "C1 0.00 0.00 3.45; H2 -0.84 0.45 3.98; C3 -0.02 -1.16 2.73; H4 -0.88 -1.79 2.53; C5 1.31 -1.38 2.13; H6 1.76 -2.38 2.22; C7 2.13 -0.26 2.65; H8 3.18 -0.12 2.42; C9 1.33 0.56 3.40; H10 1.65 1.48 3.88; Si(s) 1.16 -1.31 0.14; H(l) -2.80 -0.99 2.90; H(l) 0.32 -3.66 3.11; H(l) 3.27 -4.65 2.82"}, "notes": ["Some of the clean face's values are from a cell of another width."], "run_times": ["a search for a fragment's layers with the learned potential PET-MAD (232 atoms): 5,628 s on 16 vCPUs (AMD EPYC).", "anneals by molecular dynamics, and relaxations with a learned potential, and not DFT (177 atoms): 134 s on one shared H100.", "relaxations with a learned potential, and not DFT, 2 runs (177 to 187 atoms): 1 to 2 s each on one shared H100.", "rev-vdW-DF2 relaxation of a slab in our DFT code, 8 runs (177 to 187 atoms): 290 to 1,461 s each on 16 vCPUs (AMD EPYC, Intel Xeon).", "rev-vdW-DF2 single point on a slab in our DFT code, with a search for lower electronic states, 5 runs (177 to 187 atoms): 52 to 1,958 s each on 16 vCPUs (AMD EPYC, Intel Xeon).", "a search for a fragment's poses with the learned potential PET-MAD (154 atoms): 1,561 s on 16 vCPUs (Intel Xeon).", "a search for a fragment's poses among spectators with the learned potential PET-MAD (187 atoms): 1,033 s on 16 vCPUs (Intel Xeon).", "r²SCAN+rVV10 single point on a slab in our DFT code, with a search for lower electronic states, 2 runs (177 to 187 atoms): 309 to 832 s each on 16 vCPUs (AMD EPYC, Intel Xeon).", "optB88-vdW single point on a slab in our DFT code, with a search for lower electronic states, 2 runs (177 to 187 atoms): 166 to 411 s each on 16 vCPUs (AMD EPYC, Intel Xeon).", "RPBE single point on a slab in our DFT code, with a search for lower electronic states, 2 runs (177 to 187 atoms): 72 to 85 s each on 16 vCPUs (AMD EPYC).", "rev-vdW-DF2 force constants of an adsorbate by finite differences in our DFT code, 2 runs (187 atoms): 802 to 2,574 s each on 16 vCPUs (AMD EPYC, Intel Xeon)."]}